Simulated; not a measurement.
{"formula": "RbTl2ZnCl5", "space_group": "I4/mcm", "property": "band gap", "method": {"name": "HSE06, without phonons or spin–orbit coupling, but for the values that name the coupling", "program": "dft", "known_error": "In our tests on ten halides of Tl or Pb, HSE06 without spin–orbit coupling missed the measured gap by 0.3 eV on average, either way."}, "notes": ["The change that spin–orbit coupling makes to the gap is from HSE06 made self-consistent with it.", "In our tests on five halides of Tl or Pb, HSE06's gap with the coupling was 0.4 to 1.0 eV narrower than the measured one.", "Coordinates of k are in the reciprocal axes of the conventional cell."], "values": {"band_gap_eV": 4.12, "gap_type": "direct", "valence_top_at": "zone-boundary point k = (0, 0, 1)", "conduction_bottom_at": "zone-boundary point k = (0, 0, 1)", "least_direct_gap_eV": 4.12, "band_gap_with_spin_orbit_eV": 3.86, "least_direct_gap_with_spin_orbit_eV": 3.86}, "structure": {"cell": {"a": 8.321, "c": 14.403}, "sites": [["Rb", "4a", 0, 0, 0.25], ["Tl", "8h", 0.1576, 0.6576, 0], ["Zn", "4b", 0, 0.5, 0.25], ["Cl", "4c", 0, 0, 0], ["Cl", "16l", 0.1524, 0.6524, 0.3456]], "relaxed_in": "r²SCAN+rVV10", "starting_structure": "a calculated one from the Alexandria database"}, "ground_state": {"method": "r²SCAN+rVV10", "program": "dft", "energy_above_hull_meV_per_atom": 0, "band_gap_eV": 3.6, "band_gap_with_spin_orbit_eV": 3.33, "magnetic_order": "none"}, "run_times": {"this_property": ["HSE06 single point with band energies (18 atoms, 16 k-points, bands at 2 k-points): 15 s on 16 vCPUs (AMD EPYC).", "HSE06 single point (18 atoms, 2×2×2 k-mesh): 8 s on 16 vCPUs (AMD EPYC).", "HSE06+SOC single point (18 atoms, 2×2×2 k-mesh): 45 s on 16 vCPUs (Intel Xeon).", "Together these used 18 vCPU-minutes."]}}